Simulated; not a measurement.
{"formula": "SrBiO(BO3)", "space_group": "P2_1/c", "property": "electric field gradients and quadrupole couplings", "method": {"name": "r²SCAN", "program": "dft", "known_error": "In our tests on 74 crystals, 83 quadrupole couplings of various elements lay typically 10% from the measured ones, and within 25% four times in five, though small ones can be far off."}, "notes": ["The gradients are for atoms at rest. Vzz is the tensor's principal value of largest size. A coupling is the size of eQVzz/h, for the isotope's tabulated quadrupole moment Q (Stone, IAEA, INDC(NDS)-0833, 2021, and for Bi arXiv:2503.19488). A site's number counts its element's sites in the structure's order. The gradients are calculated with harder PAW data than usual, which can change the gradients at elements other than Bi by about a tenth.", "Spin–orbit coupling is left out, which can move the gradients at and beside Bi. In our tests it moved some heavy elements' by next to nothing, and Bi's in Bi₂Se₃ by over half.", "The remaining notes are on the crystal's structure and ground state.", "With spin–orbit coupling a gap in r²SCAN is usually too narrow, so it needn't be nearer the real one than the gap without."], "caution": "Some of these results are doubtful; see the notes after them.", "values": {"sites": {"Sr": {"Vzz_1e21_V_per_m2": 8.21, "asymmetry": 0.83, "isotope": "87Sr", "quadrupole_coupling_size_MHz": 60.5, "highest_NQR_line_MHz": 9.5}, "Bi": {"Vzz_1e21_V_per_m2": -58.4, "asymmetry": 0.26, "Vzz_axis": "at 37° to its shortest bond (to O)", "isotope": "209Bi", "quadrupole_coupling_size_MHz": 596, "highest_NQR_line_MHz": 98.8}, "B": {"Vzz_1e21_V_per_m2": 3.09, "asymmetry": 0.15, "isotope": "11B", "quadrupole_coupling_size_MHz": 3.04, "highest_NQR_line_MHz": 1.52}, "O1": {"Vzz_1e21_V_per_m2": 5.55, "asymmetry": 0.58, "isotope": "17O", "quadrupole_coupling_size_MHz": 3.44, "highest_NQR_line_MHz": 0.975}, "O2": {"Vzz_1e21_V_per_m2": -6.0, "asymmetry": 0.63, "isotope": "17O", "quadrupole_coupling_size_MHz": 3.71, "highest_NQR_line_MHz": 1.05}, "O3": {"Vzz_1e21_V_per_m2": 4.6, "asymmetry": 0.95, "isotope": "17O", "quadrupole_coupling_size_MHz": 2.85, "highest_NQR_line_MHz": 0.76}, "O4": {"Vzz_1e21_V_per_m2": -6.62, "asymmetry": 0.42, "isotope": "17O", "quadrupole_coupling_size_MHz": 4.1, "highest_NQR_line_MHz": 1.19}}}, "structure": {"cell": {"a": 7.743, "b": 6.599, "c": 11.046, "beta": 134.41}, "sites": [["Sr", "4e", 0.0371, 0.0314, 0.3213], ["Bi", "4e", 0.3077, 0.0168, 0.145], ["B", "4e", 0.4856, 0.2487, 0.4684], ["O", "4e", 0.0184, 0.6431, 0.5949], ["O", "4e", 0.2814, 0.2366, 0.7942], ["O", "4e", 0.2882, 0.7066, 0.4682], ["O", "4e", 0.4568, 0.1866, 0.5716]], "relaxed_in": "r²SCAN", "starting_structure": "a guess, made by putting other elements into another crystal's structure, and relaxing or resizing it with learned potentials"}, "ground_state": {"method": "r²SCAN", "program": "dft", "energy_above_hull_meV_per_atom": 0, "magnetic_order": "none"}, "notes_on_the_results": {"notes": ["By Löwdin's projections, Bi's p orbital along the axis of Vzz holds 0.64 electrons, and the two across it 0.49 each on average. These counts move charge from anions to cations, so they compare only between sites with like neighbours, and to about 0.03 electron. In our tests an imbalance of under 0.2 electron followed the gradient poorly.", "Where the asymmetry is near 1, Vzz's sign and axis say little.", "The remaining notes are on the crystal's structure and ground state.", "Without spin–orbit coupling, a wide gap in r²SCAN of an oxide of Bi is typically within about 10% of the measured edge of absorption."]}, "run_times": {"this_property": ["r²SCAN single point with electric field gradients (28 atoms, 96 k-points, 800 eV cutoff): 25 s on 16 vCPUs (AMD EPYC).", "r²SCAN single point (28 atoms, 96 k-points): 21 s on 16 vCPUs (AMD EPYC).", "Together these used 12 vCPU-minutes."]}}